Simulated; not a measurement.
{"formula": "Rb5GeP3", "space_group": "Pnma", "property": "Bader charges", "method": {"name": "r²SCAN+rVV10, with Bader's analysis of the density", "program": "our DFT code", "known_error": "In our tests on over 100 crystals, our DFT code's and VASP's mean charges of an element differed by 0.01 e in the median, and by about 0.3 e at most, in perchlorates, where our DFT code's match a calculation with all the electrons."}, "notes": ["A Bader charge is not an oxidation state: in a salt it's usually smaller, and in an alloy it also counts how the atoms share the space.", "Our own script averages the atoms' charges, and gives any maximum of the density on a bond between two like atoms of a non-metal or metalloid to those atoms."], "caution": "The crystal's structure or ground state is in some doubt; see the notes after the results.", "values": {"mean_charges_e": {"Rb": 0.74, "Ge": 0.38, "P": -1.36}, "mean_basin_volumes_Å3": {"Rb": 28.8, "Ge": 20.9, "P": 41.9}}, "structure": {"cell": {"a": 13.855, "b": 5.535, "c": 15.161}, "sites": [["Rb", "4c", 0.0539, 0.25, 0.1529], ["Rb", "4c", 0.0662, 0.25, 0.4458], ["Rb", "4c", 0.1164, 0.25, 0.6826], ["Rb", "4c", 0.2809, 0.25, 0.2869], ["Rb", "4c", 0.3554, 0.25, 0.5455], ["Ge", "4c", 0.2613, 0.25, 0.926], ["P", "4c", 0.1, 0.25, 0.9057], ["P", "4c", 0.3135, 0.25, 0.067], ["P", "4c", 0.3663, 0.25, 0.8105]], "relaxed_in": "r²SCAN+rVV10", "starting_structure": "a calculated one from the Materials Project"}, "ground_state": {"method": "r²SCAN+rVV10", "program": "our DFT code", "energy_above_hull_meV_per_atom": 0, "magnetic_order": "none"}, "notes_on_the_results": {"notes": ["The remaining notes are on the crystal's structure and ground state.", "The crystal's relaxation moved far from the starting structure.", "At its size, the gap in r²SCAN+rVV10 is typically 20 to 40% too narrow, by our tests, and can be under half the real one."]}, "run_times": {"this_property": ["Our DFT code, r²SCAN+rVV10 single point with Bader charges (36 atoms, 40 k-points): 39 s on 16 vCPUs (AMD EPYC)."]}}